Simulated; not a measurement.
{"formula": "In3AsS3", "space_group": "Cm", "property": "Seebeck coefficient against doping and temperature", "of": {"carriers": "holes"}, "method": {"name": "Boltzmann equation at a constant relaxation time, on HSE06's bands with spin–orbit coupling, as our own script fitted them to its levels and r²SCAN's", "program": "The DFT code and BoltzTraP2 26.3.1", "known_error": "In our tests on 16 doped crystals with gaps under 1 eV in r²SCAN, it missed 66 measured coefficients by 20 μV/K in the median, and nine in ten by under 70."}, "notes": ["BoltzTraP2 interpolated the bands from 441 k-points that symmetry leaves distinct, and misses further points near the edges by about 1 meV.", "Each mass is that of one parabolic band with as many holes and the same conductivity or Seebeck coefficient.", "While one sign of carrier conducts, the coefficient depends on how the relaxation time changes with energy, and not on its length. The second set of values has scattering in proportion to the density of states, which in doped crystals missed measurements by more, nearly always falling short, and sometimes had the wrong sign.", "The highest power factor is sought among the dopings of 10¹⁷ to 10²¹ per cm³ that give the coefficient the carriers' own sign, and leave the Fermi level within 0.5 eV of the gap.", "Doping only moves the Fermi level in the static crystal's bands, which is crude at 10²¹ per cm³. Phonon drag and polarons are left out, and whether the crystal can be so doped or so heated isn't calculated."], "caution": "Some of these results are doubtful; see the notes after them.", "values": {"net_doping_per_cm3": [1e+18, 1e+19, 1e+20, 1e+21], "seebeck_coefficient_microvolt_per_K": {"300 K": [572, 375, 184, 30], "600 K": [640, 442, 244, 57], "900 K": [669, 473, 275, 77]}, "seebeck_coefficient_with_scattering_by_density_of_states_microvolt_per_K": {"300 K": [528, 332, 152, 26], "600 K": [616, 418, 225, 56], "900 K": [588, 458, 263, 77]}, "seebeck_coefficient_by_axis_microvolt_per_K": {"best conducting": {"300 K": [574, 376, 186, 32], "600 K": [642, 444, 247, 60], "900 K": [673, 476, 277, 80]}, "second": {"300 K": [546, 349, 160, 5], "600 K": [611, 413, 216, 19], "900 K": [627, 442, 243, 38]}, "third": {"300 K": [598, 400, 199, 0], "600 K": [635, 436, 233, 9], "900 K": [624, 450, 249, 28]}}, "conductivity_over_relaxation_time_1e18_per_ohm_m_s": {"300 K": [0.043, 0.43, 4.2, 31], "600 K": [0.038, 0.38, 3.7, 29], "900 K": [0.034, 0.34, 3.3, 26]}, "conductivity_over_relaxation_time_by_axis_1e18_per_ohm_m_s": {"best conducting": {"300 K": [0.11, 1.1, 11, 86], "600 K": [0.1, 1.0, 10, 81], "900 K": [0.093, 0.93, 9.2, 75]}, "second": {"300 K": [0.0092, 0.091, 0.82, 4.0], "600 K": [0.0066, 0.065, 0.61, 3.4], "900 K": [0.0051, 0.05, 0.48, 2.9]}, "third": {"300 K": [0.0043, 0.043, 0.46, 2.7], "600 K": [0.0042, 0.041, 0.41, 2.3], "900 K": [0.0035, 0.035, 0.33, 1.9]}}, "undoped_seebeck_coefficient_microvolt_per_K": {"900 K": -417}, "undoped_seebeck_coefficient_with_scattering_by_density_of_states_microvolt_per_K": {"900 K": -675}, "undoped_seebeck_coefficient_by_axis_microvolt_per_K": {"best conducting": {"900 K": -129}, "second": {"900 K": -712}, "third": {"900 K": -675}}, "undoped_conductivity_over_relaxation_time_1e18_per_ohm_m_s": {"900 K": 0.0033}, "undoped_conductivity_over_relaxation_time_by_axis_1e18_per_ohm_m_s": {"best conducting": {"900 K": 0.0049}, "second": {"900 K": 0.0029}, "third": {"900 K": 0.0021}}, "undoped_carriers_of_each_sign_per_cm3": {"900 K": 1.8e+16}, "fermi_level_below_the_valence_band_top_eV": {"300 K": [-0.11, -0.05, 0.02, 0.19], "600 K": [-0.27, -0.15, -0.02, 0.19], "900 K": [-0.45, -0.27, -0.08, 0.18]}, "conductivity_mass_in_electron_masses": {"300 K": [0.66, 0.66, 0.68, 0.91], "600 K": [0.74, 0.74, 0.76, 0.97], "900 K": [0.83, 0.83, 0.85, 1.1]}, "seebeck_mass_in_electron_masses": {"300 K": [1.8, 1.8, 1.8, 0.99], "600 K": [1.6, 1.6, 1.5, 0.97], "900 K": [1.3, 1.3, 1.3, 0.89]}, "highest_power_factor_over_relaxation_time_1e10_W_per_m_K2_s": {"300 K": 14, "600 K": 25, "900 K": 31}, "doping_at_that_power_factor_per_cm3": {"300 K": 1e+20, "600 K": 2e+20, "900 K": 3e+20}, "seebeck_coefficient_at_that_power_factor_microvolt_per_K": {"300 K": 158, "600 K": 176, "900 K": 185}, "gap_of_these_bands_eV": 1.25}, "structure": {"cell": {"a": 13.635, "b": 4.058, "c": 7.06, "beta": 101.59}, "sites": [["In", "2a", 0, 0, 0], ["In", "2a", 0.2192, 0, 0.7627], ["In", "2a", 0.4801, 0, 0.4857], ["As", "2a", 0.4142, 0, 0.8036], ["S", "2a", 0.1797, 0, 0.0798], ["S", "2a", 0.6669, 0, 0.5459], ["S", "2a", 0.917, 0, 0.2902]], "relaxed_in": "r²SCAN+rVV10", "starting_structure": "a calculated one, made by putting other elements into a structure from the Materials Project or the Crystallography Open Database and relaxing it with the learned potential PET-OMat"}, "ground_state": {"method": "r²SCAN+rVV10", "program": "dft", "energy_above_hull_meV_per_atom": 73, "magnetic_order": "none"}, "notes_on_the_results": {"notes": ["The bands are r²SCAN's, corrected by a fit to HSE06's own levels at 47 k-points. Near the edges the fit misses a point that is left out of it by about 2 meV, on average.", "The bands have a gap of 1.25 eV, against a gap of 0.78 eV in r²SCAN with spin–orbit coupling.", "Within 0.3 eV of their top, the valence bands have maxima at the zone-boundary point k = (1, 0, 0) (one valley). Here k is in the reciprocal axes of the conventional cell. Valleys with a barrier of under 15 meV between them count as one.", "At 900 K and light doping, the undoped crystal's own electrons and holes shrink the second set's values, which then hang on the gap.", "The undoped values hang on the gap, and the coefficient above all on the assumption that electrons and holes have the same relaxation time. At 900 K they hold only for a perfect crystal, since a real one's defects can outnumber so few carriers. At 300 and 600 K the gap is too wide for the sums to give them.", "The values without an axis are for grains of all orientations side by side. In so low a symmetry the axes are the conductivity's principal ones, which are found anew at each doping and temperature. It can conduct under 5% as well along the second and along the third as it does at best, so the coefficient there is of little use, and a few carriers of the other sign can set it.", "The remaining notes are on the crystal's structure and ground state.", "At its size, the gap in r²SCAN+rVV10 is typically 20 to 40% too narrow, by our tests, and can be under half the real one."]}, "run_times": {"this_property": ["r²SCAN single point, 2 runs (7 atoms): 7 s (60 k-points) and 16 s (225 k-points) on 4 vCPUs (AMD EPYC).", "r²SCAN single point with band energies (7 atoms, 128 k-points, bands at 181 k-points): 12 s on 16 vCPUs (AMD EPYC).", "r²SCAN single point with band energies (7 atoms, 128 k-points, bands at 16 k-points): 18 s on 4 vCPUs (AMD EPYC).", "r²SCAN+SOC single point with band energies, 6 runs (7 atoms, 96 k-points): from 9 s (bands at 13 k-points) to 32 s (bands at 145 k-points) on 16 vCPUs (AMD EPYC), summing to 2.1 min.", "Gaussian-process model of a hybrid's correction to the bands, 3 runs: 2 to 3 s each on 4 vCPUs (AMD EPYC), summing to 7 s.", "HSE06+SOC single point with band energies, 2 runs (7 atoms, 36 k-points, light settings): 1.7 min (bands at 15 k-points) and 2.5 min (bands at 19 k-points) on 16 vCPUs.", "BoltzTraP2, band interpolation and Boltzmann transport (7 atoms, 12 bands, 441 irreducible k-points): 37 s on 4 vCPUs (AMD EPYC).", "BoltzTraP2, band interpolation and search for valleys (7 atoms, 12 bands, 441 irreducible k-points): 22 s on 4 vCPUs (AMD EPYC).", "Together these used 1.9 vCPU-hours."]}}